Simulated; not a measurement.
{"material": "amorphous SiO₂/largely crystalline HfO₂ with an oxide layer of 75% V and 25% Sc", "family": "dipole layers between amorphous silica and largely crystalline hafnia", "design": {"dopant": "V", "codopant": "Sc", "share": 25}, "added_cations_1e14_per_cm2": {"Sc": 1.81, "V": 5.44}, "method": "Learned potentials made this structure. NEP89 quenched the two films, and PET-MAD relaxed them, and then, with every mass set to 25 u, melted the middle of the stack at 5000 K, held it at 3200 K for 4.5 ps, cooled it to 1400 K in 9 ps and then to 100 K, and relaxed it. r²SCAN at 500 eV (PAW, Γ point, dipole correction) then relaxed it for up to 12 steps, towards 0.12 eV/Å. Atoms tagged 0 stayed where the potentials put them, and those tagged 2 moved as one body. The undoped stacks' and crystalline oxides' values were calculated beforehand in the DFT code, with the same PAW files. A threshold shift is the vacuum step of a blank, which is the same stack with a layer of HfO₂, less this stack's.", "check_against_measurements": "This method missed its check: for six elements, differences between mean shifts were 0.32 V off, where 0.25 was allowed and predicting no change gives 0.44. That supports a large change's direction, and not its size. The other quantities are unchecked. Measured with Sc alone, in other stacks: −0.05 V for a whole film of its oxide, with fixed charge taken out (Adachi et al., ECS Transactions 11(4), 157, 2007). No measured shift was compared for V.", "limits": "There is no silicon channel, gate metal or fixed charge, and the layer was put at the interface by hand. The potentials have no explicit long-range electrostatics. PET-MAD's energies favour large dipoles more than r²SCAN's do, so it probably exaggerates differences between layers. The slab's free faces can set its gap. The melt's height is fixed by an assumed volume for each oxide, which the added thickness mostly repeats.", "note": "This is one small glass. Its step scatters from glass to glass by 0.6 to 1.2 V, depending on the layer, so only the mean of many is a prediction. A state's shares are as the DFT code divides it among the atoms, and another division would give other shares.", "zero_of_the_shifts": "The blank only adds HfO₂ to HfO₂, which should shift nothing, yet its vacuum step lies 0.26 ± 0.05 V from that of the stack with no layer, for an unknown cause. So the zero of these shifts is unsure by about that much, and those from the blank were mostly more negative than the measured ones. This layer's mean shift is negative from the blank and positive from the stack with no layer, so the calculation doesn't show which way it moves a threshold.", "threshold_shift_of_all_cells_V": {"mean": -0.127, "standard_error": 0.072, "cells": 121, "mean_from_the_stack_with_no_layer": 0.141}, "r2SCAN": {"vacuum_step_hafnia_less_silica_eV": -1.342, "slab_gap_eV": 1.865, "highest_filled_state_shares": {"O": 0.96, "Si": 0.0, "Hf": 0.04, "V": 0.0, "Sc": 0.0}, "lowest_empty_state_shares": {"O": 0.25, "Si": 0.01, "Hf": 0.01, "V": 0.73, "Sc": 0.01}, "threshold_shift_V": 0.608, "largest_force_left_eV_per_angstrom": 0.116, "dopants": {"Sc": {"effective_coordination_number": 5.65, "oxygen_bond_angstrom": 2.103, "share_of_its_oxygens_on_Si": 0.0, "share_of_its_oxygens_on_Hf": 0.83}, "V": {"effective_coordination_number": 3.73, "oxygen_bond_angstrom": 1.709, "share_of_its_oxygens_on_Si": 0.09, "share_of_its_oxygens_on_Hf": 0.64}}, "Si_O_Si_bridges": 46, "oxygens_on_one_Si": 4, "O_O_bonds": 0}, "structure_from_the_learned_potentials": {"cell_angstrom": [10.5, 10.5, 30.0], "elements": "O O Si O O O O O O O Si O O O Si Si O O Si Si O O Si Si O O Si O Si Si O Si Si Si Si Si O Si Si O Si O Si O O O O O Si O O O O O O Si O O O O O O O Si O O Si O O O O O O Hf Hf Hf O O O Hf O O O O O Hf O O O Hf Hf Hf O O O Hf O O O O O Hf O O O O O O O Hf O O O O Hf O Hf O O Hf Hf O O O Hf O O O O O Hf O Hf Hf Hf Hf O Hf O O O Hf O Hf O O O O O V V V O O V O O O O Sc O O V O O O V Sc O O", "tags": "10100010110100101111011010000011100011111111101011110000100000100001011122112221211122111112122221211212212122121111121221112222222111121112222111111111111111111111111111", "positions_angstrom": [[8.469, 8.724, 10.178], [10.096, 2.97, 6.241], [1.09, 9.817, 11.44], [10.276, 7.886, 8.364], [8.275, 9.634, 7.72], [0.673, 5.413, 7.482], [8.266, 4.559, 10.638], [6.567, 9.819, 5.576], [1.102, 6.221, 9.906], [0.994, 0.807, 12.122], [7.968, 6.648, 6.59], [6.2, 5.984, 13.431], [10.433, 0.871, 7.785], [6.603, 4.826, 8.582], [6.361, 7.093, 12.268], [10.237, 1.318, 6.23], [4.682, 3.556, 13.24], [6.484, 1.926, 12.347], [7.964, 1.434, 11.936], [2.136, 5.507, 10.93], [8.426, 7.992, 5.734], [3.927, 2.013, 11.262], [5.185, 2.819, 11.916], [3.906, 7.888, 8.14], [3.348, 6.531, 11.201], [9.047, 0.356, 5.606], [1.273, 0.52, 8.616], [5.052, 3.951, 6.76], [8.095, 9.594, 6.108], [8.754, 8.41, 8.672], [5.709, 3.888, 10.827], [3.754, 8.099, 11.192], [3.195, 2.622, 9.933], [2.573, 0.771, 6.076], [4.541, 2.48, 7.211], [5.128, 10.182, 6.241], [2.508, 9.049, 11.724], [0.213, 2.203, 12.424], [8.679, 8.946, 11.751], [7.8, 7.844, 12.537], [6.747, 4.946, 10.192], [5.101, 8.163, 12.122], [1.089, 4.669, 13.783], [2.716, 4.136, 10.283], [1.412, 5.35, 12.373], [2.347, 10.496, 7.512], [0.006, 2.833, 18.822], [4.578, 6.407, 7.991], [9.213, 3.333, 10.167], [0.044, 3.149, 11.091], [6.438, 6.406, 10.788], [8.348, 1.958, 10.424], [7.896, 7.128, 8.159], [5.435, 1.147, 6.923], [3.135, 2.264, 6.415], [9.962, 4.317, 7.203], [7.982, 10.35, 12.08], [4.354, 2.448, 8.817], [2.32, 7.533, 7.901], [6.473, 6.124, 6.232], [8.878, 5.3, 6.48], [1.109, 0.936, 5.396], [4.069, 8.5, 9.64], [0.96, 6.769, 8.376], [9.624, 3.639, 8.65], [4.681, 8.892, 7.126], [5.628, 5.337, 7.383], [1.909, 1.808, 9.385], [3.78, 10.468, 5.317], [10.298, 8.973, 12.003], [9.174, 1.956, 12.913], [0.943, 9.983, 9.817], [5.754, 5.651, 22.673], [7.008, 2.149, 24.254], [5.938, 5.643, 20.535], [3.189, 0.189, 19.263], [8.477, 5.653, 22.859], [5.754, 2.15, 22.672], [5.716, 0.4, 24.629], [3.26, 4.027, 19.392], [5.715, 7.406, 24.628], [9.961, 0.394, 20.967], [5.111, 2.785, 15.8], [8.041, 2.32, 17.864], [0.462, 3.902, 24.62], [9.593, 7.401, 23.147], [0.405, 6.257, 16.683], [7.426, 8.969, 18.901], [10.238, 2.274, 15.979], [8.548, 7.396, 19.495], [7.577, 0.276, 17.906], [7.011, 9.148, 24.254], [2.566, 3.939, 17.294], [3.229, 2.152, 22.868], [5.757, 9.146, 22.67], [9.591, 3.901, 23.146], [0.462, 0.401, 24.621], [7.174, 6.039, 18.603], [8.478, 9.15, 22.86], [4.596, 3.932, 21.008], [7.104, 3.91, 20.266], [4.341, 7.404, 23.158], [1.844, 3.994, 20.845], [8.158, 7.399, 24.677], [2.903, 3.901, 24.68], [2.443, 2.15, 19.31], [5.715, 3.904, 24.629], [9.05, 4.423, 16.988], [8.156, 3.901, 24.672], [1.753, 9.15, 24.254], [9.781, 3.799, 21.007], [0.461, 7.401, 24.621], [1.869, 7.364, 20.833], [1.957, 0.255, 20.836], [3.319, 7.37, 19.368], [7.744, 3.631, 14.909], [0.754, 2.055, 20.587], [0.504, 5.645, 22.664], [7.833, 1.072, 15.713], [1.755, 5.649, 24.253], [7.01, 5.651, 24.254], [9.822, 7.442, 21.096], [4.612, 0.438, 20.908], [9.167, 9.926, 17.017], [9.592, 0.402, 23.148], [3.226, 9.154, 22.868], [2.902, 0.402, 24.683], [3.227, 5.653, 22.867], [0.501, 2.149, 22.666], [8.158, 0.4, 24.676], [4.342, 0.402, 23.159], [1.988, 5.708, 18.921], [8.804, 3.88, 19.14], [0.697, 9.154, 20.587], [6.014, 9.272, 20.468], [4.343, 3.904, 23.157], [3.185, 1.101, 17.118], [5.932, 4.34, 14.541], [4.585, 9.094, 19.102], [0.503, 9.146, 22.666], [8.474, 2.15, 22.86], [1.755, 2.151, 24.252], [2.901, 7.401, 24.681], [0.697, 5.662, 20.591], [1.054, 8.959, 16.224], [10.176, 8.473, 18.886], [3.157, 6.779, 16.989], [4.883, 2.569, 18.674], [7.078, 7.376, 20.86], [4.755, 1.799, 17.086], [8.542, 2.49, 16.037], [6.608, 6.533, 16.946], [5.601, 5.374, 16.225], [4.572, 7.373, 21.007], [0.262, 9.507, 17.486], [5.84, 7.904, 16.91], [8.177, 6.764, 16.006], [6.955, 0.652, 19.877], [4.558, 5.667, 19.079], [1.275, 2.209, 17.341], [2.118, 8.991, 18.934], [1.035, 3.063, 13.531], [9.5, 5.644, 15.932], [9.686, 5.69, 19.206], [5.738, 0.414, 17.164], [10.115, 5.179, 14.356], [2.117, 5.576, 16.738], [5.882, 2.204, 20.575], [0.889, 0.474, 18.216], [2.105, 5.136, 14.983]]}, "structure_after_r2SCAN": {"cell_angstrom": [10.5, 10.5, 30.0], "elements": "O O Si O O O O O O O Si O O O Si Si O O Si Si O O Si Si O O Si O Si Si O Si Si Si Si Si O Si Si O Si O Si O O O O O Si O O O O O O Si O O O O O O O Si O O Si O O O O O O Hf Hf Hf O O O Hf O O O O O Hf O O O Hf Hf Hf O O O Hf O O O O O Hf O O O O O O O Hf O O O O Hf O Hf O O Hf Hf O O O Hf O O O O O Hf O Hf Hf Hf Hf O Hf O O O Hf O Hf O O O O O V V V O O V O O O O Sc O O V O O O V Sc O O", "tags": "10100010110100101111011010000011100011111111101011110000100000100001011122112221211122111112122221211212212122121111121221112222222111121112222111111111111111111111111111", "positions_angstrom": [[8.461, 8.757, 10.17], [10.096, 2.97, 6.241], [1.077, 9.843, 11.449], [10.276, 7.886, 8.364], [8.275, 9.634, 7.72], [0.673, 5.413, 7.482], [8.262, 4.585, 10.64], [6.567, 9.819, 5.576], [1.099, 6.231, 9.903], [0.97, 0.832, 12.133], [7.968, 6.648, 6.59], [6.125, 6.075, 13.382], [10.433, 0.871, 7.785], [6.603, 4.826, 8.582], [6.34, 7.158, 12.213], [10.237, 1.318, 6.23], [4.617, 3.597, 13.199], [6.457, 1.939, 12.347], [7.943, 1.461, 11.938], [2.137, 5.525, 10.918], [8.426, 7.992, 5.734], [3.922, 2.019, 11.243], [5.166, 2.838, 11.905], [3.906, 7.888, 8.14], [3.344, 6.558, 11.19], [9.047, 0.356, 5.606], [1.273, 0.52, 8.616], [5.052, 3.951, 6.76], [8.095, 9.594, 6.108], [8.754, 8.41, 8.672], [5.708, 3.917, 10.834], [3.733, 8.132, 11.176], [3.186, 2.631, 9.922], [2.573, 0.771, 6.076], [4.541, 2.48, 7.211], [5.128, 10.182, 6.241], [2.494, 9.074, 11.727], [0.188, 2.23, 12.428], [8.677, 8.974, 11.741], [7.788, 7.869, 12.511], [6.743, 4.966, 10.189], [5.092, 8.226, 12.077], [1.017, 4.729, 13.75], [2.718, 4.151, 10.282], [1.383, 5.387, 12.345], [2.347, 10.496, 7.512], [-0.182, 2.994, 18.748], [4.578, 6.407, 7.991], [9.2, 3.349, 10.165], [0.028, 3.161, 11.088], [6.431, 6.441, 10.751], [8.329, 1.981, 10.428], [7.896, 7.128, 8.159], [5.435, 1.147, 6.923], [3.135, 2.264, 6.415], [9.962, 4.317, 7.203], [7.983, 10.376, 12.075], [4.354, 2.448, 8.817], [2.32, 7.533, 7.901], [6.473, 6.124, 6.232], [8.878, 5.3, 6.48], [1.109, 0.936, 5.396], [4.053, 8.525, 9.628], [0.96, 6.769, 8.376], [9.624, 3.639, 8.65], [4.681, 8.892, 7.126], [5.628, 5.337, 7.383], [1.9, 1.822, 9.373], [3.78, 10.468, 5.317], [10.29, 8.993, 12.006], [9.146, 1.995, 12.919], [0.939, 9.997, 9.825], [5.57, 5.83, 22.591], [6.825, 2.328, 24.172], [5.761, 5.824, 20.458], [3.015, 0.366, 19.192], [8.293, 5.832, 22.777], [5.571, 2.328, 22.59], [5.533, 0.579, 24.547], [3.086, 4.193, 19.34], [5.531, 7.585, 24.546], [9.774, 0.573, 20.875], [4.956, 2.97, 15.776], [7.864, 2.496, 17.766], [0.278, 4.08, 24.538], [9.409, 7.58, 23.065], [0.287, 6.403, 16.57], [7.248, 9.153, 18.837], [10.087, 2.443, 15.931], [8.363, 7.575, 19.412], [7.418, 0.44, 17.827], [6.827, 9.327, 24.172], [2.431, 4.096, 17.249], [3.045, 2.331, 22.786], [5.574, 9.325, 22.589], [9.408, 4.08, 23.064], [0.279, 0.58, 24.539], [6.992, 6.243, 18.494], [8.295, 9.329, 22.778], [4.426, 4.1, 20.935], [6.924, 4.097, 20.172], [4.157, 7.583, 23.076], [1.666, 4.187, 20.778], [7.975, 7.578, 24.595], [2.72, 4.08, 24.598], [2.242, 2.324, 19.246], [5.532, 4.082, 24.547], [8.9, 4.608, 16.908], [7.972, 4.08, 24.591], [1.57, 9.329, 24.172], [9.6, 3.977, 20.922], [0.278, 7.58, 24.539], [1.697, 7.546, 20.745], [1.778, 0.427, 20.752], [3.14, 7.551, 19.278], [7.622, 3.79, 14.836], [0.567, 2.231, 20.511], [0.321, 5.824, 22.582], [7.69, 1.213, 15.634], [1.571, 5.828, 24.171], [6.827, 5.83, 24.172], [9.641, 7.624, 21.011], [4.441, 0.614, 20.829], [8.994, 10.051, 16.932], [9.408, 0.581, 23.066], [3.043, 9.333, 22.786], [2.719, 0.581, 24.601], [3.044, 5.832, 22.785], [0.318, 2.328, 22.584], [7.974, 0.579, 24.594], [4.159, 0.581, 23.078], [1.803, 5.881, 18.834], [8.634, 4.055, 19.061], [0.512, 9.334, 20.496], [5.827, 9.438, 20.386], [4.16, 4.082, 23.075], [3.019, 1.257, 17.08], [5.802, 4.471, 14.494], [4.409, 9.267, 19.017], [0.32, 9.325, 22.584], [8.291, 2.329, 22.778], [1.572, 2.33, 24.17], [2.717, 7.58, 24.6], [0.517, 5.85, 20.502], [0.892, 9.118, 16.13], [9.997, 8.64, 18.806], [3.038, 6.936, 16.926], [4.703, 2.729, 18.621], [6.909, 7.547, 20.792], [4.586, 1.964, 17.034], [8.39, 2.639, 15.966], [6.493, 6.738, 16.825], [5.473, 5.569, 16.144], [4.401, 7.565, 20.917], [0.095, 9.662, 17.395], [5.736, 8.116, 16.784], [8.086, 6.943, 15.903], [6.781, 0.832, 19.789], [4.374, 5.836, 19.026], [1.114, 2.377, 17.282], [1.936, 9.176, 18.836], [0.991, 3.116, 13.533], [9.379, 5.788, 15.828], [9.501, 5.864, 19.126], [5.578, 0.589, 17.107], [10.031, 5.243, 14.289], [1.998, 5.729, 16.682], [5.725, 2.383, 20.507], [0.691, 0.641, 18.126], [2.013, 5.239, 14.945]]}, "run_times": ["melt and quench of 2 cells with the learned potential PET-MAD, 64 runs (170 atoms): 3,135 to 6,532 s each on 4 vCPUs (AMD EPYC).", "r²SCAN relaxation, 127 runs (170 atoms): 95 to 1,466 s each on 16 vCPUs (AMD EPYC, Intel Xeon).", "HSE06 single point, 4 runs (170 atoms): 606 to 835 s each on 16 vCPUs (AMD EPYC)."]}